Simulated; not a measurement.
{"material": "amorphous Hf₂Ta₂O₉ on Si", "family": "amorphous insulators on silicon, germanium and other cubic channels", "design": {"channel": "Si", "host": "Ta", "guest": "Hf", "share": 0.5, "nitrogen": 0}, "what": "one cell of amorphous Hf₂Ta₂O₉", "formula": "Hf16Ta16O72", "method": "Quenched from the melt with the learned potential PET-MAD, which also gave the vibrations, and relaxed with its cell in r²SCAN (our DFT code). The gap with vibrations is from one snapshot, so its difference from the gap at rest is noisy. A gap is at Γ. It passes over one filled level for every 20 anions, and up to as many empty ones that are spread over fewer than ten atoms. The optical permittivity is from r²SCAN in VASP.", "check_against_measurements": {"summary": "This method failed its check, against internal photoemission from one group on 12 channels and photoemission from seven groups on silicon. Between channels, a change in the insulator's conduction edge over the channel's valence edge was 0.68 eV off (root mean square), where 0.5 was allowed and predicting no change gives 0.70. A change of insulator was 0.69 eV off for electrons, against 0.64, and 0.87 for holes, against 0.92. Without silica, both were about twice as far off as predicting no change. Against internal photoemission, the conduction edges of insulators other than silica lay 0.5 eV too low on silicon, on average, and 0.5 eV too high on germanium. Barriers for holes were 0.7 eV too high on average, and Al₂O₃'s and HfO₂'s on silicon 0.9 to 2.3 eV too high. Nine of the alloy channels weren't compared, SiGe among them. The channel's gap, which the barrier for electrons subtracts, is unchecked, as are the density, the permittivity and the bonds.", "properties": {}}, "caveats": ["By our own rule, a cell is partly crystallised if its cations' strongest Bragg peak is over half a perfect crystal's. Glassy ones have 0.15 to 0.4 of it, and some lie between.", "The hybrid's gaps of these glasses can miss those of real films by about 2 eV either way. Silica's is 9.9 eV against a measured 8.9 (Afanas'ev and Stesmans, 2000)."], "quench_ps": 13.8, "partly_crystallised": false, "density_g_cm3": 8.22, "optical_permittivity_zz": 4.221, "gap_ev": {"r2scan": 4.369, "hse06": 5.212, "dielectric_dependent_pbe0": 5.858, "dielectric_dependent_pbe0_with_vibrations": 5.723}, "cations": {"Hf": {"anions_around": 6.5, "median_bond_angstrom": 2.101}, "Ta": {"anions_around": 6.0, "median_bond_angstrom": 1.964}}, "largest_force_left_ev_angstrom": 0.035, "structure_from_learned_potential": {"lattice_angstrom": [[11.438, 0.0, 0.0], [0.0, 11.438, 0.0], [0.0, 0.0, 11.438]], "sites_fractional": [["O", 0.8965, 0.8248, 0.979], ["Hf", 0.5091, 0.2626, 0.4406], ["Ta", 0.4041, 0.7039, 0.82], ["O", 0.9449, 0.8819, 0.4305], ["Hf", 0.1092, 0.0127, 0.1078], ["O", 0.0741, 0.6437, 0.442], ["O", 0.816, 0.3645, 0.9149], ["Hf", 0.3697, 0.1662, 0.9771], ["O", 0.7116, 0.5441, 0.6141], ["O", 0.9052, 0.483, 0.7456], ["Ta", 0.999, 0.2646, 0.2944], ["O", 0.6263, 0.2747, 0.3019], ["O", 0.6365, 0.3204, 0.0825], ["O", 0.971, 0.7489, 0.6987], ["O", 0.0565, 0.6455, 0.9149], ["Ta", 0.5792, 0.4736, 0.6699], ["O", 0.4866, 0.5653, 0.7693], ["O", 0.6299, 0.1847, 0.5262], ["Ta", 0.3277, 0.6229, 0.1489], ["O", 0.7908, 0.9991, 0.6059], ["O", 0.1275, 0.8601, 0.9946], ["Hf", 0.5923, 0.4421, 0.2009], ["O", 0.4612, 0.0162, 0.0163], ["O", 0.0198, 0.8897, 0.2007], ["O", 0.7567, 0.0616, 0.3442], ["O", 0.4493, 0.6364, 0.2818], ["O", 0.8611, 0.2674, 0.2029], ["O", 0.6716, 0.8331, 0.0613], ["O", 0.6397, 0.3602, 0.7608], ["O", 0.3097, 0.0613, 0.834], ["Ta", 0.0062, 0.7652, 0.5232], ["Ta", 0.8696, 0.2991, 0.7559], ["Ta", 0.767, 0.6898, 0.0505], ["O", 0.6982, 0.1154, 0.021], ["O", 0.1743, 0.6792, 0.1568], ["O", 0.7775, 0.172, 0.8112], ["O", 0.0673, 0.1477, 0.2023], ["Ta", 0.7016, 0.6527, 0.4421], ["O", 0.3303, 0.0043, 0.6075], ["Hf", 0.6584, 0.2538, 0.9164], ["O", 0.5164, 0.4289, 0.526], ["O", 0.6993, 0.7675, 0.6719], ["O", 0.2228, 0.4564, 0.1049], ["O", 0.6875, 0.5341, 0.3338], ["O", 0.0911, 0.9691, 0.7722], ["Ta", 0.5109, 0.8762, 0.0699], ["Hf", 0.1322, 0.4811, 0.414], ["O", 0.3275, 0.6162, 0.9602], ["O", 0.4476, 0.787, 0.6848], ["Ta", 0.4019, 0.1096, 0.7037], ["Hf", 0.2313, 0.4608, 0.9234], ["O", 0.391, 0.7773, 0.1218], ["Ta", 0.4123, 0.5604, 0.425], ["Ta", 0.3089, 0.3649, 0.2138], ["O", 0.8554, 0.6689, 0.5238], ["Hf", 0.7929, 0.1387, 0.5018], ["O", 0.2699, 0.5345, 0.304], ["O", 0.3997, 0.2507, 0.6068], ["Ta", 0.6791, 0.9266, 0.6982], ["O", 0.4053, 0.1355, 0.3788], ["O", 0.0073, 0.2174, 0.7765], ["O", 0.5417, 0.0162, 0.6899], ["O", 0.5246, 0.9528, 0.2276], ["O", 0.9101, 0.5901, 0.0758], ["Ta", 0.1252, 0.1111, 0.8344], ["Hf", 0.8459, 0.9, 0.2864], ["O", 0.0993, 0.3797, 0.5605], ["O", 0.1438, 0.8372, 0.572], ["Hf", 0.9353, 0.5002, 0.9271], ["O", 0.3004, 0.4332, 0.4952], ["O", 0.6611, 0.58, 0.101], ["Ta", 0.2419, 0.3508, 0.6313], ["Hf", 0.8277, 0.6433, 0.7109], ["O", 0.545, 0.6491, 0.4947], ["Hf", 0.8337, 0.9942, 0.9765], ["Hf", 0.7253, 0.1676, 0.1932], ["Hf", 0.3162, 0.8281, 0.5732], ["O", 0.9499, 0.1852, 0.4232], ["O", 0.8502, 0.7514, 0.1888], ["O", 0.2491, 0.7532, 0.772], ["O", 0.2537, 0.4657, 0.7417], ["Hf", 0.094, 0.7971, 0.8333], ["O", 0.1825, 0.3174, 0.3116], ["O", 0.8308, 0.0129, 0.1502], ["Ta", 0.3847, 0.9937, 0.3022], ["O", 0.2146, 0.2038, 0.7118], ["O", 0.445, 0.3959, 0.3228], ["O", 0.8328, 0.2829, 0.6007], ["O", 0.9918, 0.0627, 0.9591], ["Hf", 0.0228, 0.7434, 0.0949], ["O", 0.0714, 0.4003, 0.9252], ["O", 0.727, 0.9364, 0.8469], ["O", 0.3585, 0.8782, 0.4097], ["O", 0.3662, 0.2302, 0.1454], ["O", 0.2645, 0.9947, 0.1953], ["O", 0.9932, 0.4286, 0.3303], ["O", 0.4333, 0.4769, 0.1265], ["O", 0.3168, 0.6593, 0.5092], ["O", 0.7168, 0.7943, 0.3681], ["O", 0.1925, 0.1304, 0.9906], ["O", 0.7873, 0.6356, 0.8855], ["O", 0.3281, 0.3256, 0.9223], ["O", 0.4934, 0.7944, 0.9164], ["O", 0.5019, 0.1883, 0.8535]]}, "structure_after_r2scan": {"lattice_angstrom": [[11.888, -0.172, 0.074], [-0.172, 10.251, 0.102], [0.074, 0.102, 11.447]], "sites_fractional": [["O", 0.9132, 0.8072, 0.9857], ["Hf", 0.4846, 0.2264, 0.476], ["Ta", 0.3828, 0.6956, 0.8072], ["O", 0.952, 0.9059, 0.4455], ["Hf", 0.0917, 0.0264, 0.1033], ["O", 0.0701, 0.679, 0.4035], ["O", 0.8215, 0.3236, 0.9243], ["Hf", 0.3488, 0.1645, 0.9568], ["O", 0.6893, 0.5759, 0.6454], ["O", 0.887, 0.4723, 0.7411], ["Ta", 0.9468, 0.3007, 0.2688], ["O", 0.6226, 0.2357, 0.3562], ["O", 0.6113, 0.2764, 0.1142], ["O", 0.9847, 0.7452, 0.7043], ["O", 0.0765, 0.6165, 0.9298], ["Ta", 0.578, 0.4428, 0.6799], ["O", 0.4747, 0.5474, 0.7518], ["O", 0.6145, 0.0994, 0.5585], ["Ta", 0.3497, 0.6109, 0.1484], ["O", 0.8259, 0.0846, 0.6017], ["O", 0.1175, 0.86, 0.0081], ["Hf", 0.596, 0.4346, 0.2315], ["O", 0.4156, 0.9991, 0.0393], ["O", 0.0213, 0.8821, 0.2083], ["O", 0.7738, 0.0533, 0.3473], ["O", 0.4953, 0.6073, 0.2833], ["O", 0.805, 0.2869, 0.2071], ["O", 0.6884, 0.8132, 0.0295], ["O", 0.6565, 0.3695, 0.8058], ["O", 0.3319, 0.055, 0.8075], ["Ta", 0.0169, 0.7747, 0.5253], ["Ta", 0.8172, 0.2969, 0.7414], ["Ta", 0.7839, 0.6626, 0.056], ["O", 0.6586, 0.0526, 0.0152], ["O", 0.1941, 0.6677, 0.1637], ["O", 0.7461, 0.1279, 0.815], ["O", 0.0253, 0.1685, 0.1997], ["Ta", 0.7087, 0.6568, 0.4652], ["O", 0.3943, 0.051, 0.5666], ["Hf", 0.6513, 0.2382, 0.9453], ["O", 0.5429, 0.4267, 0.5158], ["O", 0.7181, 0.8191, 0.6066], ["O", 0.2336, 0.4252, 0.1169], ["O", 0.6994, 0.5194, 0.3602], ["O", 0.0855, 0.9902, 0.7758], ["Ta", 0.5331, 0.882, 0.0389], ["Hf", 0.1411, 0.507, 0.3756], ["O", 0.336, 0.6129, 0.9766], ["O", 0.4121, 0.7963, 0.673], ["Ta", 0.4579, 0.0883, 0.7186], ["Hf", 0.2133, 0.4652, 0.9461], ["O", 0.4413, 0.7696, 0.1324], ["Ta", 0.4381, 0.5543, 0.4324], ["Ta", 0.3189, 0.3308, 0.2413], ["O", 0.8666, 0.6642, 0.5359], ["Hf", 0.7584, 0.1886, 0.4719], ["O", 0.3006, 0.5298, 0.3097], ["O", 0.4855, 0.2663, 0.6636], ["Ta", 0.7128, 0.9806, 0.6781], ["O", 0.3768, 0.1546, 0.3452], ["O", 0.9574, 0.2205, 0.7397], ["O", 0.5691, 0.9717, 0.7589], ["O", 0.5476, 0.9919, 0.2096], ["O", 0.9166, 0.5485, 0.0706], ["Ta", 0.0755, 0.1548, 0.8334], ["Hf", 0.865, 0.8959, 0.2895], ["O", 0.1134, 0.4638, 0.5474], ["O", 0.1634, 0.8484, 0.5625], ["Hf", 0.938, 0.4737, 0.9122], ["O", 0.3372, 0.3893, 0.5332], ["O", 0.6697, 0.5475, 0.107], ["Ta", 0.2256, 0.4074, 0.6451], ["Hf", 0.8161, 0.6901, 0.7183], ["O", 0.5488, 0.6749, 0.4924], ["Hf", 0.8197, 0.9693, 0.9618], ["Hf", 0.6869, 0.1168, 0.203], ["Hf", 0.3257, 0.8528, 0.5294], ["O", 0.9137, 0.2672, 0.4235], ["O", 0.8599, 0.7251, 0.193], ["O", 0.2452, 0.7791, 0.8157], ["O", 0.2534, 0.5348, 0.7598], ["Hf", 0.0889, 0.8048, 0.8443], ["O", 0.1878, 0.3161, 0.3332], ["O", 0.8178, 0.0004, 0.1429], ["Ta", 0.3803, 0.015, 0.2373], ["O", 0.1802, 0.2504, 0.717], ["O", 0.4512, 0.3727, 0.3427], ["O", 0.7345, 0.3273, 0.603], ["O", 0.965, 0.0791, 0.9569], ["Hf", 0.0352, 0.7166, 0.1105], ["O", 0.07, 0.3541, 0.9098], ["O", 0.7933, 0.8786, 0.7992], ["O", 0.3664, 0.894, 0.3611], ["O", 0.3559, 0.1986, 0.1348], ["O", 0.2332, 0.9938, 0.1871], ["O", 0.0145, 0.4697, 0.2689], ["O", 0.4372, 0.4504, 0.1387], ["O", 0.3217, 0.6575, 0.4948], ["O", 0.7343, 0.793, 0.3643], ["O", 0.1776, 0.1323, 0.9693], ["O", 0.8004, 0.6184, 0.889], ["O", 0.3225, 0.3413, 0.9006], ["O", 0.4869, 0.791, 0.904], ["O", 0.5056, 0.1847, 0.8773]]}, "run_times": ["r²SCAN and HSE06 on the channel's crystal in our DFT code (8 atoms): 26 s on 16 vCPUs (Intel Xeon).", "melt, quench and vibrations of the glass with PET-MAD, 6 runs (104 atoms): 1,534 to 1,599 s each on 4 vCPUs (AMD EPYC).", "r²SCAN relaxation of the glass in our DFT code, 6 runs (104 atoms): 231 to 659 s each on 16 vCPUs (AMD EPYC, Intel Xeon).", "levels of the glass in our DFT code, once with HSE06 and twice with dielectric-dependent PBE0, 6 runs (104 atoms): 315 to 992 s each on 16 vCPUs (AMD EPYC, Intel Xeon).", "melt and quench of the insulator on the channel with PET-MAD, 10 runs (208 atoms): 1,028 to 1,961 s each on 16 vCPUs (AMD EPYC, Intel Xeon).", "r²SCAN relaxation of the stack in our DFT code, 10 runs (208 atoms): 125 to 600 s each on 16 vCPUs (AMD EPYC, Intel Xeon)."]}